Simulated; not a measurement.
{"formula": "AgGeTaO5", "space_group": "C2/c", "property": "electric field gradients and quadrupole couplings", "method": {"name": "r²SCAN", "program": "dft", "known_error": "In our tests on 74 crystals, 83 quadrupole couplings of various elements lay typically 10% from the measured ones, and within 25% four times in five, though small ones can be far off."}, "notes": ["The gradients are for atoms at rest. Vzz is the tensor's principal value of largest size. A coupling is the size of eQVzz/h, for the isotope's tabulated quadrupole moment Q (Stone, IAEA, INDC(NDS)-0833, 2021). A site's number counts its element's sites in the structure's order.", "Spin–orbit coupling is left out, which can move the gradients at and beside Ta. In our tests it moved some heavy elements' by next to nothing, and Bi's in Bi₂Se₃ by over half.", "The remaining notes are on the crystal's structure and ground state.", "r²SCAN puts Cu's and Ag's filled d levels too high, so such a compound's gap is typically 0.8 to 1.5 eV too narrow, and can close."], "caution": "Some of these results are doubtful; see the notes after them.", "values": {"sites": {"Ag": {"Vzz_1e21_V_per_m2": 8.48, "asymmetry": 0.3}, "Ge": {"Vzz_1e21_V_per_m2": -1.79, "asymmetry": 0.23, "isotope": "73Ge", "quadrupole_coupling_size_MHz": 8.47, "highest_NQR_line_MHz": 1.41}, "Ta": {"Vzz_1e21_V_per_m2": -19.8, "asymmetry": 0.81, "isotope": "181Ta", "quadrupole_coupling_size_MHz": 1514, "highest_NQR_line_MHz": 301}, "O1": {"Vzz_1e21_V_per_m2": -1.8, "asymmetry": 0.46, "Vzz_axis": "at 89° to its shortest bond (to Ta)", "isotope": "17O", "quadrupole_coupling_size_MHz": 1.11, "highest_NQR_line_MHz": 0.322}, "O2": {"Vzz_1e21_V_per_m2": 8.91, "asymmetry": 0.15, "Vzz_axis": "towards a neighbouring Ge", "isotope": "17O", "quadrupole_coupling_size_MHz": 5.51, "highest_NQR_line_MHz": 1.65}, "O3": {"Vzz_1e21_V_per_m2": 8.81, "asymmetry": 0.3, "Vzz_axis": "towards a neighbouring Ge", "isotope": "17O", "quadrupole_coupling_size_MHz": 5.46, "highest_NQR_line_MHz": 1.61}}}, "structure": {"cell": {"a": 6.909, "b": 9.01, "c": 7.466, "beta": 115.14}, "sites": [["Ag", "4e", 0, 0.3285, 0.25], ["Ge", "4e", 0, 0.6841, 0.25], ["Ta", "4a", 0, 0, 0], ["O", "4e", 0, 0.0629, 0.25], ["O", "8f", 0.0953, 0.2036, 0.6129], ["O", "8f", 0.199, 0.4345, 0.9091]], "relaxed_in": "r²SCAN", "starting_structure": "a calculated one from the Open Quantum Materials Database"}, "ground_state": {"method": "r²SCAN", "program": "dft", "energy_above_hull_meV_per_atom": 9, "magnetic_order": "none"}, "notes_on_the_results": {"notes": ["By Löwdin's projections, O1's p orbital along the axis of Vzz holds 1.68 electrons, and the two across it 1.64 each on average; O2's p orbital along the axis of Vzz holds 1.54 electrons, and the two across it 1.76 each on average; O3's p orbital along the axis of Vzz holds 1.54 electrons, and the two across it 1.76 each on average. These counts move charge from anions to cations, so they compare only between sites with like neighbours, and to about 0.03 electron. In our tests such counts followed large changes of a gradient, but not always those of about 10%.", "Where the asymmetry is near 1, Vzz's sign and axis say little."]}, "run_times": {"this_property": ["r²SCAN single point with electric field gradients (16 atoms, 175 k-points): 7 s on 16 vCPUs (AMD EPYC).", "r²SCAN single point (16 atoms, 175 k-points): 9 s on 16 vCPUs (AMD EPYC).", "Together these used 4.3 vCPU-minutes."]}}